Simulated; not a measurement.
{"formula": "AgInGa11", "space_group": "C2/m", "property": "relaxed structure and formation energy", "method": {"name": "r²SCAN", "program": "dft", "known_error": "On alloys and other crystals with few anions or none in our tests, it missed measured formation enthalpies by 0.05 eV per atom and volumes by 1.5% on average. Its competing phases and elements may have used any of our builds. Put on one zero, their energies agreed within 0.13 meV per atom in nine of ten, but about one magnetic run in fifty ended in another state."}, "notes": ["A learned potential took the relaxation's first steps, and DFT finished it. No distortion of lower symmetry was looked for, except any that an order of spins or orbitals brings, so the crystal may be unstable against one.", "The hull is built from a list of measured and predicted phases of these elements, in the same method. Most of those were relaxed by a learned potential and then loosely by DFT, which in a few left the potential's cell as it was.", "In our tests the cohesive energies of 22 transition metals missed by 0.4 eV per atom on average, and a compound carries its elements' errors in proportion.", "The states at the Fermi level are averaged over about 0.1 eV.", "A label such as Ga1 counts that element's sites, in the structure's order.", "The formation energy is relative to fcc Ag, tetragonal In and α-Ga.", "Our list of phases has no other structure of this formula, so none was compared."], "caution": "Some of these results are doubtful; see the notes after them.", "structure": {"cell": {"a": 5.224, "b": 12.261, "c": 8.032, "beta": 100.15}, "sites": [["Ag", "2a", 0, 0, 0], ["In", "2d", 0, 0.5, 0.5], ["Ga", "2b", 0, 0.5, 0], ["Ga", "4f", 0.25, 0.25, 0.5], ["Ga", "8j", 0.1538, 0.1111, 0.7339], ["Ga", "8j", 0.2053, 0.321, 0.8584]], "relaxed_in": "r²SCAN", "before_relaxation": {"source": "a calculated one from the Alexandria database", "space_group": "C2/m", "cell": {"a": 5.807, "b": 13.423, "c": 7.273, "beta": 113.46}, "sites": [["Ag", "2a", 0, 0, 0], ["In", "2d", 0, 0.5, 0.5], ["Ga", "2b", 0, 0.5, 0], ["Ga", "4f", 0.25, 0.25, 0.5], ["Ga", "8j", 0.1128, 0.1064, 0.7129], ["Ga", "8j", 0.1823, 0.3228, 0.8505]]}}, "values": {"formation_energy_eV_per_atom": 0.153, "energy_above_hull_meV_per_atom": 162, "cohesive_energy_eV_per_atom": 2.65, "band_gap_eV": 0.0, "states_at_fermi_level_per_eV_per_atom": 0.37, "unenhanced_sommerfeld_coefficient_mJ_per_K2_per_mol_of_atoms": 0.88, "density_g_per_cm3": 6.49, "volume_Å3_per_atom": 19.48, "magnetic_order": "none", "dimensions_of_bonding": 3, "is_polar": false, "nearest_neighbours_Å": {"Ag–Ga": 2.61, "Ga–Ga": 2.61, "In–Ga": 3.14}, "neighbours": {"Ag": "10 Ga (2 at 2.61, 4 at 2.77 and 4 at 2.80 Å)", "In": "8 Ga (4 at 3.14 and 4 at 3.33 Å)", "Ga1": "2 Ag at 2.61 Å and 8 Ga (4 at 2.77 and 4 at 2.89 Å)", "Ga2": "8 Ga (4 at 2.61 to 2.65 and 4 at 3.06 to 3.08 Å) and 2 In at 3.33 Å", "Ga3": "8 Ga at 2.65 to 3.33 Å, 1 Ag at 2.77 Å and 1 In at 3.14 Å", "Ga4": "12 Ga at 2.76 to 3.51 Å and 1 Ag at 2.80 Å"}, "lowest_mixture_of_other_formulas": [{"formula": "Ga", "share_of_atoms": 0.846}, {"formula": "AgIn2", "space_group": "Fm-3m", "share_of_atoms": 0.092, "formation_energy_eV_per_atom": -0.066, "structure_is_by_analogy": true}, {"formula": "Ag3In", "space_group": "Pmmn", "share_of_atoms": 0.061, "formation_energy_eV_per_atom": -0.054, "structure_is_by_analogy": true}], "energy_above_that_mixture_meV_per_atom": 162}, "notes_on_the_results": {"notes": ["The crystal's relaxation moved far from the starting structure.", "The AgIn₂ in the mixture lies 19 meV per atom below a measured form, which is in space group I4/mcm (COD 1509415).", "No moments survive from a start with parallel spins."]}, "run_times": {"relaxation_and_ground_state": ["The learned potential PET-MAD, first guess at the structure, which DFT may not use (13 atoms): 21 s on 4 vCPUs (AMD EPYC).", "r²SCAN single point, 2 runs (13 atoms): 29 s (160 k-points, light settings) and 34 s (48 k-points, spin-polarised) on 4 vCPUs (Intel Xeon).", "r²SCAN single point (13 atoms, 160 k-points, spin-polarised, light settings): 6 s on 16 vCPUs (AMD EPYC).", "r²SCAN relaxation, 3 runs (13 atoms): from 35 s (160 k-points, 11 steps) to 2.8 min (192 k-points, 23 steps) on 16 vCPUs (Intel Xeon), summing to 4.5 min.", "r²SCAN single point with band energies (13 atoms, 192 k-points, bands at 276 k-points): 14 s on 16 vCPUs (AMD EPYC).", "Together these used 83 vCPU-minutes."]}}